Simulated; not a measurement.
{"material": "amorphous Ti₀.₇Zr₀.₃O₂ on 4H-SiC", "family": "amorphous insulators on GaN and silicon carbide", "design": {"channel": "4H-SiC", "host": "Ti", "guest": "Zr", "share": 0.3, "nitrogen": 0}, "what": "one periodic stack of amorphous Ti₀.₇Zr₀.₃O₂ and 4H-SiC(0001), with two interfaces", "formula": "Ti23Zr10C120H24O78Si120", "method": "Quenched from the melt with the learned potential PET-MAD, and partly relaxed in r²SCAN with the channel's inner planes held. The barriers use this stack's line-up, HSE06 edges for the channel, and dielectric-dependent PBE0 edges for the vibrating glass. The channel is two mirrored halves, whose backs are capped with hydrogen and face each other across a gap.", "check_against_measurements": {"summary": "Barriers for holes were compared with 18 photoemission values from three groups, mostly of simple oxides on GaN. A change of insulator within one group's values was 0.63 eV off, against 1.03 eV for predicting no change, but among the metal oxides alone it was hardly better than predicting no change. Barriers for electrons failed the same check (1.6 eV off, no better than no change), and oxynitrides, the interface's own dipole and the other properties are unchecked.", "properties": {"barrier for holes": {"bar": "missed, with an error in a change of 0.63 eV, where 0.5 was allowed and predicting no change gives 1.03", "least_change_taken_as_resolved": "0.65 eV"}}, "failed": {"barrier for electrons": "an error in a change of 1.63 eV, against a bar of 0.50 and 1.60 for predicting no change"}}, "known_limit": "Against 12 measured cases on GaN and SiC, ten of this method's conduction edges were within about 0.8 eV, as often high as low. MgO's was about 3 eV too low, and that of an oxide of Al and Ti 1.5 eV too high. So a change in the barrier for electrons between insulators was no better than predicting none.", "caveats": ["By our own rule, a cell is partly crystallised if its cations' strongest Bragg peak is over half a perfect crystal's. Glassy ones have 0.15 to 0.4 of it, and some lie between.", "The hybrid's gaps of these glasses can miss those of real films by about 2 eV either way. Silica's is 9.9 eV against a measured 8.9 (Afanas'ev and Stesmans, 2000), and MgO's barriers on GaN are 2.3 eV for holes and 0.1 for electrons, against a measured 1.2 and 2.8 (Supardan and colleagues, 2019)."], "quench_ps": 13.8, "partly_crystallised": false, "strongest_bragg_peak_of_the_cations": 0.258, "barriers_ev": {"electrons": -0.542, "holes": 2.015}, "r2scan_gap_at_one_k_point_ev": 1.779, "largest_force_left_ev_angstrom": 0.064, "structure_from_learned_potential": {"lattice_angstrom": [[9.228, 5.328, 0.0], [-9.228, 5.328, 0.0], [0.0, 0.0, 43.652]], "sites_fractional": [["Si", 0.0016, 0.5038, 0.6285], ["Si", 0.1629, 0.8328, 0.629], ["Si", 0.9998, 0.0043, 0.6271], ["Si", 0.1659, 0.3348, 0.6275], ["Si", 0.3398, 0.672, 0.6292], ["Si", 0.3296, 0.17, 0.6298], ["Si", 0.5038, 0.5026, 0.6283], ["Si", 0.6707, 0.8365, 0.6272], ["Si", 0.5017, 0.0005, 0.6285], ["Si", 0.6664, 0.3341, 0.6259], ["Si", 0.8321, 0.6662, 0.6253], ["Si", 0.8365, 0.1746, 0.6293], ["C", 0.1702, 0.6695, 0.6145], ["C", 0.3329, 0.0023, 0.6159], ["C", 0.1665, 0.1688, 0.613], ["C", 0.3353, 0.5023, 0.6148], ["C", 0.5032, 0.8361, 0.6131], ["C", 0.4978, 0.333, 0.6136], ["C", 0.6668, 0.6689, 0.6125], ["C", 0.8343, 0.0057, 0.6137], ["C", 0.667, 0.1673, 0.6138], ["C", 0.8345, 0.5003, 0.6121], ["C", 0.9992, 0.8359, 0.6132], ["C", 0.0017, 0.3378, 0.6135], ["Si", 0.1675, 0.6671, 0.5708], ["Si", 0.3332, 0.0005, 0.5712], ["Si", 0.1668, 0.167, 0.5701], ["Si", 0.3337, 0.5006, 0.5708], ["Si", 0.5004, 0.8337, 0.5702], ["Si", 0.4989, 0.3329, 0.5703], ["Si", 0.6662, 0.6669, 0.5697], ["Si", 0.8334, 0.0013, 0.5703], ["Si", 0.6668, 0.1663, 0.5703], ["Si", 0.8338, 0.4998, 0.5696], ["Si", 0.0001, 0.8339, 0.57], ["Si", 0.0001, 0.3341, 0.5703], ["C", 0.1667, 0.5, 0.5558], ["C", 0.3333, 0.8333, 0.5558], ["C", 0.1667, 1.0, 0.5558], ["C", 0.3333, 0.3333, 0.5558], ["C", 0.5, 0.6667, 0.5558], ["C", 0.5, 0.1667, 0.5558], ["C", 0.6667, 0.5, 0.5558], ["C", 0.8333, 0.8333, 0.5558], ["C", 0.6667, 1.0, 0.5558], ["C", 0.8333, 0.3333, 0.5558], ["C", 0.0, 0.6667, 0.5558], ["C", 0.0, 0.1667, 0.5558], ["Si", 0.1667, 0.5, 0.5124], ["Si", 0.3333, 0.8333, 0.5124], ["Si", 0.1667, 1.0, 0.5124], ["Si", 0.3333, 0.3333, 0.5124], ["Si", 0.5, 0.6667, 0.5124], ["Si", 0.5, 0.1667, 0.5124], ["Si", 0.6667, 0.5, 0.5124], ["Si", 0.8333, 0.8333, 0.5124], ["Si", 0.6667, 1.0, 0.5124], ["Si", 0.8333, 0.3333, 0.5124], ["Si", 0.0, 0.6667, 0.5124], ["Si", 0.0, 0.1667, 0.5124], ["C", 0.1667, 0.6667, 0.498], ["C", 0.3333, 0.0, 0.498], ["C", 0.1667, 0.1667, 0.498], ["C", 0.3333, 0.5, 0.498], ["C", 0.5, 0.8333, 0.498], ["C", 0.5, 0.3333, 0.498], ["C", 0.6667, 0.6667, 0.498], ["C", 0.8333, 0.0, 0.498], ["C", 0.6667, 0.1667, 0.498], ["C", 0.8333, 0.5, 0.498], ["C", 0.0, 0.8333, 0.498], ["C", 0.0, 0.3333, 0.498], ["Si", 0.1667, 0.6667, 0.4547], ["Si", 0.3333, 0.0, 0.4547], ["Si", 0.1667, 0.1667, 0.4547], ["Si", 0.3333, 0.5, 0.4547], ["Si", 0.5, 0.8333, 0.4547], ["Si", 0.5, 0.3333, 0.4547], ["Si", 0.6667, 0.6667, 0.4547], ["Si", 0.8333, 0.0, 0.4547], ["Si", 0.6667, 0.1667, 0.4547], ["Si", 0.8333, 0.5, 0.4547], ["Si", 0.0, 0.8333, 0.4547], ["Si", 0.0, 0.3333, 0.4547], ["C", 1.0, 0.5, 0.4404], ["C", 0.1667, 0.8333, 0.4404], ["C", 0.0, 0.0, 0.4404], ["C", 0.1667, 0.3333, 0.4404], ["C", 0.3333, 0.6667, 0.4404], ["C", 0.3333, 0.1667, 0.4404], ["C", 0.5, 0.5, 0.4404], ["C", 0.6667, 0.8333, 0.4404], ["C", 0.5, 1.0, 0.4404], ["C", 0.6667, 0.3333, 0.4404], ["C", 0.8333, 0.6667, 0.4404], ["C", 0.8333, 0.1667, 0.4404], ["Si", 1.0, 0.5, 0.3971], ["Si", 0.1667, 0.8333, 0.3971], ["Si", 0.0, 0.0, 0.3971], ["Si", 0.1667, 0.3333, 0.3971], ["Si", 0.3333, 0.6667, 0.3971], ["Si", 0.3333, 0.1667, 0.3971], ["Si", 0.5, 0.5, 0.3971], ["Si", 0.6667, 0.8333, 0.3971], ["Si", 0.5, 1.0, 0.3971], ["Si", 0.6667, 0.3333, 0.3971], ["Si", 0.8333, 0.6667, 0.3971], ["Si", 0.8333, 0.1667, 0.3971], ["C", 0.1667, 0.6667, 0.3826], ["C", 0.3333, 0.0, 0.3826], ["C", 0.1667, 0.1667, 0.3826], ["C", 0.3333, 0.5, 0.3826], ["C", 0.5, 0.8333, 0.3826], ["C", 0.5, 0.3333, 0.3826], ["C", 0.6667, 0.6667, 0.3826], ["C", 0.8333, 0.0, 0.3826], ["C", 0.6667, 0.1667, 0.3826], ["C", 0.8333, 0.5, 0.3826], ["C", 0.0, 0.8333, 0.3826], ["C", 0.0, 0.3333, 0.3826], ["H", 0.1667, 0.6667, 0.3581], ["H", 0.3333, 0.0, 0.3581], ["H", 0.1667, 0.1667, 0.3581], ["H", 0.3333, 0.5, 0.3581], ["H", 0.5, 0.8333, 0.3581], ["H", 0.5, 0.3333, 0.3581], ["H", 0.6667, 0.6667, 0.3581], ["H", 0.8333, 0.0, 0.3581], ["H", 0.6667, 0.1667, 0.3581], ["H", 0.8333, 0.5, 0.3581], ["H", 0.0, 0.8333, 0.3581], ["H", 0.0, 0.3333, 0.3581], ["Si", 0.9987, 0.4971, 0.0016], ["Si", 0.1612, 0.826, 0.9994], ["Si", 0.9998, 0.001, 0.0006], ["Si", 0.1668, 0.3332, 0.0006], ["Si", 0.3321, 0.6652, 0.0001], ["Si", 0.3343, 0.1648, 0.9973], ["Si", 0.5011, 0.5003, 0.0008], ["Si", 0.6641, 0.832, 0.9993], ["Si", 0.5027, 0.9985, 0.9994], ["Si", 0.6687, 0.3334, 0.0009], ["Si", 0.8344, 0.6683, 0.9994], ["Si", 0.837, 0.1669, 0.0023], ["C", 0.1663, 0.6644, 0.015], ["C", 0.3324, 0.997, 0.0123], ["C", 0.1694, 0.1668, 0.0139], ["C", 0.3333, 0.4998, 0.0143], ["C", 0.4982, 0.8315, 0.0145], ["C", 0.4995, 0.3307, 0.014], ["C", 0.6679, 0.6676, 0.0142], ["C", 0.8318, 0.9976, 0.0148], ["C", 0.6678, 0.1661, 0.0147], ["C", 0.8332, 0.501, 0.0146], ["C", 0.9999, 0.8342, 0.0144], ["C", 0.0014, 0.3327, 0.016], ["Si", 0.167, 0.6667, 0.0578], ["Si", 0.333, 0.9996, 0.0566], ["Si", 0.1677, 0.1667, 0.0573], ["Si", 0.3332, 0.5001, 0.0576], ["Si", 0.4995, 0.833, 0.0575], ["Si", 0.4994, 0.3324, 0.0573], ["Si", 0.6672, 0.6672, 0.0574], ["Si", 0.8328, 0.9991, 0.0578], ["Si", 0.6666, 0.1664, 0.0578], ["Si", 0.8331, 0.5004, 0.0577], ["Si", 1.0, 0.8335, 0.0575], ["Si", 0.0004, 0.3333, 0.0584], ["C", 0.1667, 0.5, 0.072], ["C", 0.3333, 0.8333, 0.072], ["C", 0.1667, 1.0, 0.072], ["C", 0.3333, 0.3333, 0.072], ["C", 0.5, 0.6667, 0.072], ["C", 0.5, 0.1667, 0.072], ["C", 0.6667, 0.5, 0.072], ["C", 0.8333, 0.8333, 0.072], ["C", 0.6667, 1.0, 0.072], ["C", 0.8333, 0.3333, 0.072], ["C", 0.0, 0.6667, 0.072], ["C", 0.0, 0.1667, 0.072], ["Si", 0.1667, 0.5, 0.1154], ["Si", 0.3333, 0.8333, 0.1154], ["Si", 0.1667, 1.0, 0.1154], ["Si", 0.3333, 0.3333, 0.1154], ["Si", 0.5, 0.6667, 0.1154], ["Si", 0.5, 0.1667, 0.1154], ["Si", 0.6667, 0.5, 0.1154], ["Si", 0.8333, 0.8333, 0.1154], ["Si", 0.6667, 1.0, 0.1154], ["Si", 0.8333, 0.3333, 0.1154], ["Si", 0.0, 0.6667, 0.1154], ["Si", 0.0, 0.1667, 0.1154], ["C", 0.1667, 0.6667, 0.1298], ["C", 0.3333, 0.0, 0.1298], ["C", 0.1667, 0.1667, 0.1298], ["C", 0.3333, 0.5, 0.1298], ["C", 0.5, 0.8333, 0.1298], ["C", 0.5, 0.3333, 0.1298], ["C", 0.6667, 0.6667, 0.1298], ["C", 0.8333, 0.0, 0.1298], ["C", 0.6667, 0.1667, 0.1298], ["C", 0.8333, 0.5, 0.1298], ["C", 0.0, 0.8333, 0.1298], ["C", 0.0, 0.3333, 0.1298], ["Si", 0.1667, 0.6667, 0.1731], ["Si", 0.3333, 0.0, 0.1731], ["Si", 0.1667, 0.1667, 0.1731], ["Si", 0.3333, 0.5, 0.1731], ["Si", 0.5, 0.8333, 0.1731], ["Si", 0.5, 0.3333, 0.1731], ["Si", 0.6667, 0.6667, 0.1731], ["Si", 0.8333, 0.0, 0.1731], ["Si", 0.6667, 0.1667, 0.1731], ["Si", 0.8333, 0.5, 0.1731], ["Si", 0.0, 0.8333, 0.1731], ["Si", 0.0, 0.3333, 0.1731], ["C", 1.0, 0.5, 0.1873], ["C", 0.1667, 0.8333, 0.1873], ["C", 0.0, 0.0, 0.1873], ["C", 0.1667, 0.3333, 0.1873], ["C", 0.3333, 0.6667, 0.1873], ["C", 0.3333, 0.1667, 0.1873], ["C", 0.5, 0.5, 0.1873], ["C", 0.6667, 0.8333, 0.1873], ["C", 0.5, 1.0, 0.1873], ["C", 0.6667, 0.3333, 0.1873], ["C", 0.8333, 0.6667, 0.1873], ["C", 0.8333, 0.1667, 0.1873], ["Si", 1.0, 0.5, 0.2307], ["Si", 0.1667, 0.8333, 0.2307], ["Si", 0.0, 0.0, 0.2307], ["Si", 0.1667, 0.3333, 0.2307], ["Si", 0.3333, 0.6667, 0.2307], ["Si", 0.3333, 0.1667, 0.2307], ["Si", 0.5, 0.5, 0.2307], ["Si", 0.6667, 0.8333, 0.2307], ["Si", 0.5, 1.0, 0.2307], ["Si", 0.6667, 0.3333, 0.2307], ["Si", 0.8333, 0.6667, 0.2307], ["Si", 0.8333, 0.1667, 0.2307], ["C", 0.1667, 0.6667, 0.2452], ["C", 0.3333, 0.0, 0.2452], ["C", 0.1667, 0.1667, 0.2452], ["C", 0.3333, 0.5, 0.2452], ["C", 0.5, 0.8333, 0.2452], ["C", 0.5, 0.3333, 0.2452], ["C", 0.6667, 0.6667, 0.2452], ["C", 0.8333, 0.0, 0.2452], ["C", 0.6667, 0.1667, 0.2452], ["C", 0.8333, 0.5, 0.2452], ["C", 0.0, 0.8333, 0.2452], ["C", 0.0, 0.3333, 0.2452], ["H", 0.1667, 0.6667, 0.2697], ["H", 0.3333, 0.0, 0.2697], ["H", 0.1667, 0.1667, 0.2697], ["H", 0.3333, 0.5, 0.2697], ["H", 0.5, 0.8333, 0.2697], ["H", 0.5, 0.3333, 0.2697], ["H", 0.6667, 0.6667, 0.2697], ["H", 0.8333, 0.0, 0.2697], ["H", 0.6667, 0.1667, 0.2697], ["H", 0.8333, 0.5, 0.2697], ["H", 0.0, 0.8333, 0.2697], ["H", 0.0, 0.3333, 0.2697], ["O", 0.2555, 0.0629, 0.8139], ["O", 0.7944, 0.9139, 0.8587], ["Ti", 0.6122, 0.8491, 0.7509], ["Ti", 0.6731, 0.4858, 0.6859], ["O", 0.5162, 0.0634, 0.8212], ["Ti", 0.9822, 0.0025, 0.8822], ["O", 0.5885, 0.5571, 0.7823], ["O", 0.9937, 0.6245, 0.9093], ["O", 0.4309, 0.8825, 0.86], ["O", 0.1534, 0.7754, 0.8437], ["O", 0.5345, 0.8062, 0.7951], ["Zr", 0.571, 0.1171, 0.8678], ["O", 0.5439, 0.6705, 0.7317], ["O", 0.0184, 0.082, 0.7206], ["O", 0.8303, 0.116, 0.7912], ["O", 0.8499, 0.1729, 0.9646], ["O", 0.16, 0.3241, 0.6652], ["O", 0.5292, 0.5046, 0.6653], ["O", 0.7896, 0.3033, 0.896], ["Ti", 0.4109, 0.8451, 0.8175], ["O", 0.8981, 0.7992, 0.7096], ["O", 0.8447, 0.6763, 0.962], ["O", 0.1254, 0.1313, 0.9106], ["O", 0.7636, 0.1508, 0.8449], ["O", 0.3076, 0.6326, 0.826], ["Ti", 0.8753, 0.3431, 0.6962], ["O", 0.705, 0.5325, 0.9017], ["Ti", 0.8587, 0.9312, 0.6966], ["Ti", 0.8197, 0.4865, 0.8743], ["Zr", 0.56, 0.4043, 0.9323], ["O", 0.9979, 0.0149, 0.9631], ["O", 0.5996, 0.0027, 0.9051], ["O", 0.8228, 0.6511, 0.6626], ["Ti", 0.1319, 0.3687, 0.7547], ["O", 0.1121, 0.7179, 0.7243], ["O", 0.067, 0.9452, 0.8567], ["O", 0.8381, 0.6382, 0.8523], ["Ti", 0.991, 0.6915, 0.6934], ["Ti", 0.687, 0.1652, 0.7984], ["O", 0.8866, 0.1295, 0.9078], ["O", 0.3611, 0.0701, 0.7296], ["O", 0.8444, 0.5122, 0.708], ["Zr", 0.0876, 0.584, 0.8149], ["O", 0.6969, 0.3362, 0.7857], ["Ti", 0.0237, 0.1718, 0.9394], ["Ti", 0.3152, 0.1325, 0.915], ["O", 0.1151, 0.2006, 0.7753], ["O", 0.974, 0.4578, 0.8527], ["Ti", 0.4675, 0.4862, 0.7455], ["O", 0.5442, 0.6902, 0.9035], ["Ti", 0.9494, 0.288, 0.877], ["Zr", 0.5012, 0.8109, 0.9301], ["O", 0.0159, 0.3574, 0.7233], ["O", 0.3715, 0.6931, 0.6664], ["Zr", 0.6961, 0.1695, 0.9348], ["Ti", 0.5143, 0.8485, 0.6886], ["Ti", 0.0928, 0.891, 0.815], ["O", 0.279, 0.3485, 0.7227], ["Zr", 0.7209, 0.5212, 0.8112], ["O", 0.6969, 0.9499, 0.7143], ["Ti", 0.4371, 0.5709, 0.8105], ["O", 0.5063, 0.5009, 0.9639], ["O", 0.6472, 0.8311, 0.9624], ["O", 0.7904, 0.8743, 0.7594], ["O", 0.0902, 0.4008, 0.9046], ["O", 0.9997, 0.4883, 0.9648], ["O", 0.509, 0.9886, 0.6662], ["O", 0.254, 0.804, 0.7909], ["O", 0.2958, 0.7544, 0.9088], ["O", 0.0182, 0.1817, 0.8531], ["O", 0.0956, 0.9127, 0.7671], ["Ti", 0.9913, 0.7701, 0.932], ["O", 0.6723, 0.3288, 0.963], ["O", 0.3408, 0.1674, 0.9595], ["O", 0.1532, 0.3284, 0.963], ["O", 0.3833, 0.3212, 0.9073], ["O", 0.8466, 0.1987, 0.6664], ["O", 0.9374, 0.6389, 0.8006], ["O", 0.3272, 0.6642, 0.9618], ["O", 0.9954, 0.5088, 0.6659], ["O", 0.4218, 0.2878, 0.7707], ["O", 0.5701, 0.4139, 0.7225], ["O", 0.3081, 0.1784, 0.6674], ["O", 0.9985, 0.0172, 0.6648], ["O", 0.356, 0.0639, 0.8754], ["Ti", 0.8692, 0.0575, 0.8273], ["Zr", 0.2729, 0.8736, 0.7455], ["O", 0.6808, 0.8423, 0.6652], ["O", 0.4283, 0.8327, 0.7273], ["O", 0.1355, 0.8175, 0.6657], ["O", 0.1333, 0.7953, 0.9627], ["O", 0.9563, 0.9564, 0.8072], ["Ti", 0.2514, 0.8616, 0.8793], ["Ti", 0.1867, 0.213, 0.6922], ["Ti", 0.2825, 0.2325, 0.7978], ["O", 0.5939, 0.6112, 0.8372], ["O", 0.6684, 0.3399, 0.6637], ["O", 0.3416, 0.3825, 0.824], ["O", 0.5328, 0.2023, 0.9149], ["O", 0.7112, 0.2388, 0.7172], ["Ti", 0.9857, 0.9943, 0.7619], ["O", 0.1705, 0.9185, 0.9127], ["O", 0.524, 0.0028, 0.962], ["O", 0.326, 0.4986, 0.771], ["Zr", 0.1389, 0.5726, 0.9308], ["Zr", 0.6991, 0.7061, 0.8767], ["Zr", 0.5535, 0.223, 0.7434], ["O", 0.672, 0.3628, 0.8479], ["O", 0.8841, 0.8335, 0.9066], ["O", 0.0626, 0.4399, 0.7839], ["O", 0.5776, 0.0593, 0.766]]}, "structure_after_r2scan": {"lattice_angstrom": [[9.228, 5.328, 0.0], [-9.228, 5.328, 0.0], [0.0, 0.0, 43.652]], "sites_fractional": [["Si", 0.0013, 0.5025, 0.6285], ["Si", 0.1624, 0.8309, 0.6288], ["Si", 0.9997, 0.0026, 0.6266], ["Si", 0.1656, 0.3331, 0.6273], ["Si", 0.3397, 0.6703, 0.6288], ["Si", 0.3292, 0.1678, 0.6292], ["Si", 0.5037, 0.5009, 0.628], ["Si", 0.6704, 0.835, 0.6267], ["Si", 0.5017, 0.9989, 0.6285], ["Si", 0.666, 0.3329, 0.6259], ["Si", 0.8317, 0.6648, 0.6258], ["Si", 0.8358, 0.1731, 0.629], ["C", 0.1699, 0.668, 0.6145], ["C", 0.3327, 0.0004, 0.6159], ["C", 0.1662, 0.1675, 0.6127], ["C", 0.335, 0.5007, 0.6148], ["C", 0.5029, 0.8349, 0.6129], ["C", 0.4977, 0.3316, 0.6135], ["C", 0.6669, 0.6675, 0.6126], ["C", 0.8343, 0.0046, 0.6136], ["C", 0.6664, 0.1662, 0.6138], ["C", 0.8342, 0.4995, 0.6124], ["C", 0.9988, 0.8344, 0.6132], ["C", 0.0015, 0.3366, 0.6136], ["Si", 0.1674, 0.6667, 0.5708], ["Si", 0.3332, 0.0001, 0.5711], ["Si", 0.1667, 0.1667, 0.5699], ["Si", 0.3336, 0.5002, 0.5707], ["Si", 0.5004, 0.8336, 0.5701], ["Si", 0.4989, 0.3326, 0.5702], ["Si", 0.6664, 0.6666, 0.5698], ["Si", 0.8334, 0.0012, 0.5702], ["Si", 0.6666, 0.1661, 0.5703], ["Si", 0.8338, 0.4997, 0.5697], ["Si", 0.9997, 0.8335, 0.57], ["Si", 0.0001, 0.334, 0.5704], ["C", 0.1667, 0.5, 0.5558], ["C", 0.3333, 0.8333, 0.5558], ["C", 0.1667, 1.0, 0.5558], ["C", 0.3333, 0.3333, 0.5558], ["C", 0.5, 0.6667, 0.5558], ["C", 0.5, 0.1667, 0.5558], ["C", 0.6667, 0.5, 0.5558], ["C", 0.8333, 0.8333, 0.5558], ["C", 0.6667, 1.0, 0.5558], ["C", 0.8333, 0.3333, 0.5558], ["C", 0.0, 0.6667, 0.5558], ["C", 0.0, 0.1667, 0.5558], ["Si", 0.1667, 0.5, 0.5124], ["Si", 0.3333, 0.8333, 0.5124], ["Si", 0.1667, 1.0, 0.5124], ["Si", 0.3333, 0.3333, 0.5124], ["Si", 0.5, 0.6667, 0.5124], ["Si", 0.5, 0.1667, 0.5124], ["Si", 0.6667, 0.5, 0.5124], ["Si", 0.8333, 0.8333, 0.5124], ["Si", 0.6667, 1.0, 0.5124], ["Si", 0.8333, 0.3333, 0.5124], ["Si", 0.0, 0.6667, 0.5124], ["Si", 0.0, 0.1667, 0.5124], ["C", 0.1667, 0.6667, 0.498], ["C", 0.3333, 0.0, 0.498], ["C", 0.1667, 0.1667, 0.498], ["C", 0.3333, 0.5, 0.498], ["C", 0.5, 0.8333, 0.498], ["C", 0.5, 0.3333, 0.498], ["C", 0.6667, 0.6667, 0.498], ["C", 0.8333, 0.0, 0.498], ["C", 0.6667, 0.1667, 0.498], ["C", 0.8333, 0.5, 0.498], ["C", 0.0, 0.8333, 0.498], ["C", 0.0, 0.3333, 0.498], ["Si", 0.1667, 0.6667, 0.4547], ["Si", 0.3333, 0.0, 0.4547], ["Si", 0.1667, 0.1667, 0.4547], ["Si", 0.3333, 0.5, 0.4547], ["Si", 0.5, 0.8333, 0.4547], ["Si", 0.5, 0.3333, 0.4547], ["Si", 0.6667, 0.6667, 0.4547], ["Si", 0.8333, 0.0, 0.4547], ["Si", 0.6667, 0.1667, 0.4547], ["Si", 0.8333, 0.5, 0.4547], ["Si", 0.0, 0.8333, 0.4547], ["Si", 0.0, 0.3333, 0.4547], ["C", 1.0, 0.5, 0.4404], ["C", 0.1667, 0.8333, 0.4404], ["C", 0.0, 0.0, 0.4404], ["C", 0.1667, 0.3333, 0.4404], ["C", 0.3333, 0.6667, 0.4404], ["C", 0.3333, 0.1667, 0.4404], ["C", 0.5, 0.5, 0.4404], ["C", 0.6667, 0.8333, 0.4404], ["C", 0.5, 1.0, 0.4404], ["C", 0.6667, 0.3333, 0.4404], ["C", 0.8333, 0.6667, 0.4404], ["C", 0.8333, 0.1667, 0.4404], ["Si", 1.0, 0.5, 0.3971], ["Si", 0.1667, 0.8333, 0.3971], ["Si", 0.0, 0.0, 0.3971], ["Si", 0.1667, 0.3333, 0.3971], ["Si", 0.3333, 0.6667, 0.3971], ["Si", 0.3333, 0.1667, 0.3971], ["Si", 0.5, 0.5, 0.3971], ["Si", 0.6667, 0.8333, 0.3971], ["Si", 0.5, 1.0, 0.3971], ["Si", 0.6667, 0.3333, 0.3971], ["Si", 0.8333, 0.6667, 0.3971], ["Si", 0.8333, 0.1667, 0.3971], ["C", 0.1667, 0.6667, 0.3826], ["C", 0.3333, 0.0, 0.3826], ["C", 0.1667, 0.1667, 0.3826], ["C", 0.3333, 0.5, 0.3826], ["C", 0.5, 0.8333, 0.3826], ["C", 0.5, 0.3333, 0.3826], ["C", 0.6667, 0.6667, 0.3826], ["C", 0.8333, 0.0, 0.3826], ["C", 0.6667, 0.1667, 0.3826], ["C", 0.8333, 0.5, 0.3826], ["C", 0.0, 0.8333, 0.3826], ["C", 0.0, 0.3333, 0.3826], ["H", 0.1667, 0.6667, 0.3581], ["H", 0.3333, 0.0, 0.3581], ["H", 0.1667, 0.1667, 0.3581], ["H", 0.3333, 0.5, 0.3581], ["H", 0.5, 0.8333, 0.3581], ["H", 0.5, 0.3333, 0.3581], ["H", 0.6667, 0.6667, 0.3581], ["H", 0.8333, 0.0, 0.3581], ["H", 0.6667, 0.1667, 0.3581], ["H", 0.8333, 0.5, 0.3581], ["H", 0.0, 0.8333, 0.3581], ["H", 0.0, 0.3333, 0.3581], ["Si", 0.9981, 0.4977, 0.0018], ["Si", 0.1605, 0.8271, 0.9996], ["Si", 0.9993, 0.0024, 0.0002], ["Si", 0.1657, 0.334, 0.9998], ["Si", 0.3313, 0.6638, 0.0007], ["Si", 0.3342, 0.1656, 0.9968], ["Si", 0.4997, 0.5002, 0.0007], ["Si", 0.6638, 0.8314, 0.9995], ["Si", 0.4989, 0.9955, 0.0], ["Si", 0.6669, 0.3331, 0.0009], ["Si", 0.8339, 0.6675, 0.9993], ["Si", 0.8367, 0.1668, 0.0012], ["C", 0.1658, 0.6649, 0.015], ["C", 0.3312, 0.9975, 0.0123], ["C", 0.1691, 0.1679, 0.0132], ["C", 0.3322, 0.4985, 0.0144], ["C", 0.4976, 0.8304, 0.0147], ["C", 0.4987, 0.3311, 0.0139], ["C", 0.6672, 0.6668, 0.014], ["C", 0.8313, 0.9981, 0.0144], ["C", 0.6668, 0.1652, 0.014], ["C", 0.8322, 0.5001, 0.0145], ["C", 0.9988, 0.8349, 0.0141], ["C", 0.0002, 0.3323, 0.0154], ["Si", 0.1668, 0.6666, 0.0579], ["Si", 0.3326, 0.9997, 0.0568], ["Si", 0.1678, 0.1671, 0.057], ["Si", 0.3327, 0.4994, 0.0577], ["Si", 0.4993, 0.8326, 0.0577], ["Si", 0.4992, 0.3324, 0.0573], ["Si", 0.6671, 0.6669, 0.0574], ["Si", 0.8327, 0.9993, 0.0576], ["Si", 0.6667, 0.1663, 0.0576], ["Si", 0.8328, 0.5002, 0.0577], ["Si", 0.9996, 0.8337, 0.0574], ["Si", 0.0002, 0.333, 0.0581], ["C", 0.1667, 0.5, 0.072], ["C", 0.3333, 0.8333, 0.072], ["C", 0.1667, 1.0, 0.072], ["C", 0.3333, 0.3333, 0.072], ["C", 0.5, 0.6667, 0.072], ["C", 0.5, 0.1667, 0.072], ["C", 0.6667, 0.5, 0.072], ["C", 0.8333, 0.8333, 0.072], ["C", 0.6667, 1.0, 0.072], ["C", 0.8333, 0.3333, 0.072], ["C", 0.0, 0.6667, 0.072], ["C", 0.0, 0.1667, 0.072], ["Si", 0.1667, 0.5, 0.1154], ["Si", 0.3333, 0.8333, 0.1154], ["Si", 0.1667, 1.0, 0.1154], ["Si", 0.3333, 0.3333, 0.1154], ["Si", 0.5, 0.6667, 0.1154], ["Si", 0.5, 0.1667, 0.1154], ["Si", 0.6667, 0.5, 0.1154], ["Si", 0.8333, 0.8333, 0.1154], ["Si", 0.6667, 1.0, 0.1154], ["Si", 0.8333, 0.3333, 0.1154], ["Si", 0.0, 0.6667, 0.1154], ["Si", 0.0, 0.1667, 0.1154], ["C", 0.1667, 0.6667, 0.1298], ["C", 0.3333, 0.0, 0.1298], ["C", 0.1667, 0.1667, 0.1298], ["C", 0.3333, 0.5, 0.1298], ["C", 0.5, 0.8333, 0.1298], ["C", 0.5, 0.3333, 0.1298], ["C", 0.6667, 0.6667, 0.1298], ["C", 0.8333, 0.0, 0.1298], ["C", 0.6667, 0.1667, 0.1298], ["C", 0.8333, 0.5, 0.1298], ["C", 0.0, 0.8333, 0.1298], ["C", 0.0, 0.3333, 0.1298], ["Si", 0.1667, 0.6667, 0.1731], ["Si", 0.3333, 0.0, 0.1731], ["Si", 0.1667, 0.1667, 0.1731], ["Si", 0.3333, 0.5, 0.1731], ["Si", 0.5, 0.8333, 0.1731], ["Si", 0.5, 0.3333, 0.1731], ["Si", 0.6667, 0.6667, 0.1731], ["Si", 0.8333, 0.0, 0.1731], ["Si", 0.6667, 0.1667, 0.1731], ["Si", 0.8333, 0.5, 0.1731], ["Si", 0.0, 0.8333, 0.1731], ["Si", 0.0, 0.3333, 0.1731], ["C", 1.0, 0.5, 0.1873], ["C", 0.1667, 0.8333, 0.1873], ["C", 0.0, 0.0, 0.1873], ["C", 0.1667, 0.3333, 0.1873], ["C", 0.3333, 0.6667, 0.1873], ["C", 0.3333, 0.1667, 0.1873], ["C", 0.5, 0.5, 0.1873], ["C", 0.6667, 0.8333, 0.1873], ["C", 0.5, 1.0, 0.1873], ["C", 0.6667, 0.3333, 0.1873], ["C", 0.8333, 0.6667, 0.1873], ["C", 0.8333, 0.1667, 0.1873], ["Si", 1.0, 0.5, 0.2307], ["Si", 0.1667, 0.8333, 0.2307], ["Si", 0.0, 0.0, 0.2307], ["Si", 0.1667, 0.3333, 0.2307], ["Si", 0.3333, 0.6667, 0.2307], ["Si", 0.3333, 0.1667, 0.2307], ["Si", 0.5, 0.5, 0.2307], ["Si", 0.6667, 0.8333, 0.2307], ["Si", 0.5, 1.0, 0.2307], ["Si", 0.6667, 0.3333, 0.2307], ["Si", 0.8333, 0.6667, 0.2307], ["Si", 0.8333, 0.1667, 0.2307], ["C", 0.1667, 0.6667, 0.2452], ["C", 0.3333, 0.0, 0.2452], ["C", 0.1667, 0.1667, 0.2452], ["C", 0.3333, 0.5, 0.2452], ["C", 0.5, 0.8333, 0.2452], ["C", 0.5, 0.3333, 0.2452], ["C", 0.6667, 0.6667, 0.2452], ["C", 0.8333, 0.0, 0.2452], ["C", 0.6667, 0.1667, 0.2452], ["C", 0.8333, 0.5, 0.2452], ["C", 0.0, 0.8333, 0.2452], ["C", 0.0, 0.3333, 0.2452], ["H", 0.1667, 0.6667, 0.2697], ["H", 0.3333, 0.0, 0.2697], ["H", 0.1667, 0.1667, 0.2697], ["H", 0.3333, 0.5, 0.2697], ["H", 0.5, 0.8333, 0.2697], ["H", 0.5, 0.3333, 0.2697], ["H", 0.6667, 0.6667, 0.2697], ["H", 0.8333, 0.0, 0.2697], ["H", 0.6667, 0.1667, 0.2697], ["H", 0.8333, 0.5, 0.2697], ["H", 0.0, 0.8333, 0.2697], ["H", 0.0, 0.3333, 0.2697], ["O", 0.2503, 0.0381, 0.8133], ["O", 0.7847, 0.8843, 0.8576], ["Ti", 0.6067, 0.8092, 0.751], ["Ti", 0.6711, 0.483, 0.6863], ["O", 0.5114, 0.037, 0.8227], ["Ti", 0.9747, 0.9807, 0.8829], ["O", 0.5715, 0.5238, 0.7834], ["O", 0.9912, 0.5966, 0.9098], ["O", 0.4301, 0.8577, 0.8609], ["O", 0.1516, 0.7527, 0.8449], ["O", 0.5243, 0.7785, 0.7942], ["Zr", 0.5711, 0.1012, 0.869], ["O", 0.5372, 0.6378, 0.731], ["O", 0.0071, 0.0681, 0.7205], ["O", 0.795, 0.073, 0.7912], ["O", 0.8477, 0.1727, 0.9629], ["O", 0.1576, 0.3188, 0.6651], ["O", 0.5296, 0.501, 0.665], ["O", 0.7795, 0.2744, 0.8964], ["Ti", 0.4039, 0.8164, 0.8182], ["O", 0.9078, 0.795, 0.7109], ["O", 0.8446, 0.6701, 0.9618], ["O", 0.1212, 0.1099, 0.9098], ["O", 0.763, 0.1292, 0.8471], ["O", 0.3019, 0.6067, 0.8268], ["Ti", 0.8686, 0.3342, 0.6966], ["O", 0.6957, 0.5048, 0.903], ["Ti", 0.8581, 0.9182, 0.6962], ["Ti", 0.8169, 0.4653, 0.877], ["Zr", 0.5354, 0.3858, 0.9332], ["O", 0.9991, 0.0235, 0.9628], ["O", 0.5926, 0.988, 0.9068], ["O", 0.8227, 0.6495, 0.6633], ["Ti", 0.119, 0.343, 0.7547], ["O", 0.1221, 0.707, 0.7231], ["O", 0.0564, 0.9234, 0.8552], ["O", 0.8317, 0.6124, 0.8537], ["Ti", 0.9974, 0.6801, 0.6931], ["Ti", 0.6633, 0.1367, 0.7967], ["O", 0.8831, 0.0934, 0.9049], ["O", 0.3525, 0.048, 0.7259], ["O", 0.84, 0.5031, 0.7084], ["Zr", 0.0812, 0.5589, 0.8157], ["O", 0.6825, 0.3145, 0.7856], ["Ti", 0.0221, 0.1701, 0.9366], ["Ti", 0.3095, 0.1123, 0.9118], ["O", 0.0979, 0.1721, 0.7747], ["O", 0.9707, 0.4326, 0.8536], ["Ti", 0.4494, 0.4537, 0.746], ["O", 0.5422, 0.6704, 0.9048], ["Ti", 0.9336, 0.2536, 0.8748], ["Zr", 0.4995, 0.7951, 0.9306], ["O", 0.01, 0.3457, 0.7231], ["O", 0.3723, 0.6898, 0.666], ["Zr", 0.677, 0.1584, 0.9373], ["Ti", 0.5155, 0.843, 0.6881], ["Ti", 0.084, 0.8679, 0.8163], ["O", 0.2661, 0.3271, 0.7229], ["Zr", 0.7129, 0.4951, 0.8126], ["O", 0.6954, 0.9242, 0.7158], ["Ti", 0.4275, 0.5389, 0.8115], ["O", 0.4998, 0.4997, 0.9636], ["O", 0.6485, 0.8294, 0.9624], ["O", 0.783, 0.8356, 0.7603], ["O", 0.0706, 0.3561, 0.9067], ["O", 0.9983, 0.4919, 0.9647], ["O", 0.5108, 0.9854, 0.6663], ["O", 0.2495, 0.7769, 0.7915], ["O", 0.2873, 0.7169, 0.9086], ["O", 0.0101, 0.1557, 0.8508], ["O", 0.0975, 0.8919, 0.766], ["Ti", 0.9916, 0.7452, 0.9322], ["O", 0.6639, 0.3246, 0.9627], ["O", 0.3464, 0.1735, 0.9588], ["O", 0.1521, 0.3378, 0.9616], ["O", 0.3734, 0.3029, 0.9041], ["O", 0.8443, 0.1953, 0.6662], ["O", 0.932, 0.6168, 0.8021], ["O", 0.3268, 0.657, 0.9625], ["O", 0.9939, 0.5068, 0.6662], ["O", 0.4008, 0.2584, 0.769], ["O", 0.5592, 0.3943, 0.7215], ["O", 0.3055, 0.1733, 0.6668], ["O", 0.0005, 0.0144, 0.6646], ["O", 0.3533, 0.0409, 0.8747], ["Ti", 0.8554, 0.0259, 0.8267], ["Zr", 0.2804, 0.8606, 0.7462], ["O", 0.6805, 0.8391, 0.6647], ["O", 0.4313, 0.8141, 0.7271], ["O", 0.1339, 0.8122, 0.6655], ["O", 0.1342, 0.7995, 0.9629], ["O", 0.9514, 0.9351, 0.8056], ["Ti", 0.253, 0.8321, 0.88], ["Ti", 0.1766, 0.1983, 0.6906], ["Ti", 0.2637, 0.201, 0.7971], ["O", 0.5845, 0.5825, 0.8383], ["O", 0.6683, 0.3388, 0.6638], ["O", 0.3302, 0.3508, 0.8237], ["O", 0.5227, 0.188, 0.9144], ["O", 0.7061, 0.2233, 0.7177], ["Ti", 0.9789, 0.961, 0.7599], ["O", 0.1688, 0.8968, 0.9109], ["O", 0.5128, 0.992, 0.9624], ["O", 0.3127, 0.4731, 0.7714], ["Zr", 0.1398, 0.5348, 0.9324], ["Zr", 0.6936, 0.6795, 0.8778], ["Zr", 0.5391, 0.2045, 0.7413], ["O", 0.6689, 0.3392, 0.8488], ["O", 0.8829, 0.8094, 0.9059], ["O", 0.0503, 0.4111, 0.785], ["O", 0.5373, 0.0369, 0.7663]]}, "definitions": "The barrier for holes is the channel's valence edge less the insulator's, and that for electrons is the insulator's conduction edge less the channel's. By our own rule, the glass's valence edge passes over one filled level for every 20 anions, which in oxides usually puts it 0.2 to 0.7 eV under the highest, and with nitrogen can put it further. Its conduction edge passes over up to as many empty levels that are spread over fewer than ten atoms.", "run_times": ["r²SCAN and HSE06 on the channel's crystal (8 atoms): 8 s on 16 vCPUs (Intel Xeon).", "melt, quench and vibrations of the glass with PET-MAD, 6 runs (102 atoms): 931 to 2,815 s each on 4 vCPUs (AMD EPYC, Intel Xeon).", "r²SCAN relaxation of the glass in the DFT code, 6 runs (102 atoms): 165 to 732 s each on 16 vCPUs (AMD EPYC, Intel Xeon).", "levels of the glass in the DFT code, once with HSE06 and twice with dielectric-dependent PBE0, 6 runs (102 atoms): 257 to 531 s each on 16 vCPUs (AMD EPYC, Intel Xeon).", "melt and quench of the insulator on the channel with PET-MAD, 10 runs (279 atoms): 669 to 2,172 s each on 16 vCPUs (AMD EPYC, Intel Xeon).", "r²SCAN relaxation of the stack in the DFT code, 10 runs (375 atoms): 197 to 633 s each on 16 vCPUs (AMD EPYC, Intel Xeon)."]}